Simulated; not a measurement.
{"formula": "Y4AgIn", "space_group": "P4/mmm", "property": "optical response and colour of a metal", "method": {"name": "r²SCAN", "program": "dft", "known_error": "In our tests on 21 metals, its reflectance near 633 nm missed the measured one by 4 percentage points in the median, but by 19 to 28 in copper, TiN and AuAl₂, and in an earlier test by 38 in VN."}, "notes": ["The spectrum is that of independent particles, without local fields or spin–orbit coupling. The free electrons' damping isn't calculated, but taken as 0.1 eV. The transitions between bands are smeared by 0.1 eV, and their lifetimes, which would smooth peaks and dips, are left out.", "A reflectance is a flat surface's at normal incidence, and the colour is that of its mirror reflection in daylight. They and ε are means over polarisations. The film is free-standing and has that mean ε, and the sunlight is AM1.5G. The sphere is far smaller than the wavelength, and a value for a range is a mean over photon energy. The dip is the lowest clear local minimum from 390 to 750 nm, and its place is only rough.", "These are the figures of the magnetic order that is given, and can change much with that order. The plasma energy and colour can be far off if the moments are false.", "The lowest plasmon is taken as the first energy at which ε₁ rises through zero with an ε₂ under 2, or under 5 if that zero is sharp. The strongest peak of energy loss can lie far higher. Over 8 eV ε₁ often grazes zero, so the plasmon can be many eV wide, and another zero could have counted. Its energy hasn't been tested against measurement.", "The remaining notes are on the crystal's structure and ground state.", "r²SCAN can give a metal moments that are too large, or that the real one lacks, and can choose the wrong order."], "caution": "The crystal's structure or ground state is in some doubt; see the notes after the results.", "structure": {"cell": {"a": 3.669, "c": 12.511}, "sites": [["Y", "2g", 0, 0, 0.3429], ["Y", "2h", 0.5, 0.5, 0.1435], ["Ag", "1a", 0, 0, 0], ["In", "1d", 0.5, 0.5, 0.5]], "relaxed_in": "r²SCAN", "starting_structure": "a calculated one from the Alexandria database"}, "values": {"unscreened_plasma_energy_of_free_electrons_eV": 3.12, "least_unscreened_plasma_energy_over_polarisations_eV": 2.22, "polarisation_of_plasmon_and_onset": "across c", "lowest_plasmon_eV": 12.04, "interband_onset_eV": null, "reflectance_percent": {"450 nm": 50, "550 nm": 48, "633 nm": 49, "650 nm": 51}, "permittivity_at_633_nm": {"ε1": -1.1, "ε2": 14}, "dip_in_reflectance": {"wavelength_nm": 580, "reflectance_percent": 46}, "interband_ε2": {"0.5 eV": 48, "0.75 eV": 35, "1 eV": 32, "1.25 eV": 22, "1.5 eV": 18, "2 eV": 13, "3 eV": 10, "5 eV": 4.9}, "plasmonic_quality_−ε1/ε2_at_633_nm": 0.08, "colour_CIELAB": {"L*": 75, "a*": 0, "b*": -3, "C*": 3}, "sunlight_absorbed_by_an_opaque_piece_percent": 45, "daylight_through_a_10_nm_film_percent": 31, "width_of_hyperbolic_range_eV": 0.0, "absorption_of_a_small_sphere_in_water_um2_per_um3": {"400 to 700 nm": 20, "700 to 1350 nm": 6.8}, "mean_interband_ε2_from_800_to_2500_nm": 30}, "ground_state": {"method": "r²SCAN", "program": "dft", "energy_above_hull_meV_per_atom": 49, "magnetic_order": "ferromagnetic", "kind_of_order_is_decided_in_this_method": false}, "notes_on_the_results": {"notes": ["The free electrons' plasma energy is 3.12 eV (3.5 across c and 2.2 along c). The plasmon is given for light polarised across c, where the crystal conducts best. That polarisation's ε₁ first rises through zero at 2.03 eV, but with an ε₂ of 12 that is too damped to count as a plasmon. The lowest zero that is sharp, or has little loss, is the plasmon at 12.04 eV.", "For light polarised across c, the ε₂ of the transitions between bands is already over 1 at 0.3 eV, the lowest energy that is looked at, so no onset is given. A clear window, in which it stays under 1 just above the plasmon, is looked for only where the plasmon lies under 5 eV.", "At 633 nm, depending on the polarisation, it reflects 48% across c and 52% along c, a contrast of 4 points.", "The absorption of a small sphere of it in water has no strong, clear peak between 0.5 and 5 eV, but rises to 91 μm² per μm³ by 5 eV. The sphere's plasmon needs ε₁ near −3.5 and a small ε₂.", "From 0.3 eV, the lowest energy that is looked at, to 0.92 eV, ε₁ is negative for one polarisation and positive for another, and that is the widest of several such stretches. But to count as hyperbolic it has to be larger in size than ε₂ in both, and no such range is 0.05 eV wide. Within that stretch it comes nearest at 0.48 eV, where ε is −41 + 65i across c and 25 + 44i along c.", "The remaining notes are on the crystal's structure and ground state.", "The magnetic order is undecided, since the lowest states are too close to rank with confidence."]}, "run_times": {"this_property": ["r²SCAN single point with independent-particle optics (6 atoms, 512 k-points, 128-point k-mesh for the optics, 108 bands, k·p interpolation between the k-points, spin-polarised): 93 s on 4 vCPUs (AMD EPYC)."]}}